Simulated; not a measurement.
{"formula": "Ta6V3Fe3C2", "space_group": "Imm2", "property": "magnetic ground state among collinear orders", "method": {"name": "r²SCAN", "program": "dft", "known_error": "On metals of V to Ni other than oxides and halides in our tests, it told rightly whether a magnet has a net moment or is an antiferromagnet in 82 of 96, made strong magnets' net moments 14% too large on average, and gave moments to 13 of 22 that have no magnetic order. Its competing phases and elements may have used any of our builds. Put on one zero, their energies agreed within 0.13 meV per atom in nine of ten, but about one magnetic run in fifty ended in another state."}, "notes": ["The moments are spins alone, and a site's is that within a sphere whose radius is about 0.4 of its atom's shortest bond.", "A label such as Ta1 counts that element's sites, in the structure's order.", "The values with spin–orbit coupling rest on a further run, with no atom moved and the spins started along c. All the others leave it out.", "r²SCAN puts the magnetic metals Cr, Fe and Co too low in energy beside many of their compounds, so one that has been made can seem unstable, most of all where that element is among its competing phases.", "Plain r²SCAN's moments in the antiferromagnetic metals that we tested were about right where the measured ones are large, but 1 to 2 μB too high where those are about 2 μB or less. Plain r²SCAN also gives moments, small or large, to many metals that have no magnetic order."], "caution": "Some of these results are doubtful; see the notes after them.", "values": {"magnetic_order": "antiferromagnetic", "kind_of_order_is_decided_in_this_method": false, "net_moment_μB_per_formula_unit": 0.0, "site_moments_μB": {"Ta1": [0.08, -0.08], "Ta4": [0.07, -0.07], "Ta5": [0.04, -0.04], "Ta6": [0.04, -0.04], "V1": [0.16, -0.16], "V2": [0.13, -0.13], "V3": [0.81, -0.81], "Fe1": [1.88, -1.88], "Fe2": [2.49, -2.49], "Fe3": [2.1, -2.1]}, "with_spin_orbit": {"sizes_of_spin_moments_μB": {"V": {"from": 0.13, "to": 0.81}, "Fe": {"from": 1.88, "to": 2.5}}}, "without_it_on_the_same_k_points": {"sizes_of_spin_moments_μB": {"V": {"from": 0.14, "to": 0.81}, "Fe": {"from": 1.88, "to": 2.49}}}, "list_of_orders": [{"order": "the ground state's order (spins opposed in all of the Fe3–V3 pairs at 2.42 Å, all of the Fe1–V3 pairs at 2.44 Å, none of the V3–V3 pairs at 2.59 Å and all of the Fe1–Fe3 pairs at 4.14 Å)", "energy_meV_per_magnetic_atom": -2.0}, {"order": "spins opposed in all of the Fe3–V3 pairs at 2.42 Å, all of the Fe1–V3 pairs at 2.44 Å, none of the V3–V3 pairs at 2.59 Å and half of the Fe1–Fe3 pairs at 4.14 Å", "energy_meV_per_magnetic_atom": -0.1}, {"order": "spins opposed in all of the Fe3–V3 pairs at 2.42 Å, all of the Fe1–V3 pairs at 2.44 Å, none of the V3–V3 pairs at 2.59 Å and none of the Fe1–Fe3 pairs at 4.14 Å", "energy_meV_per_magnetic_atom": 0}]}, "structure": {"cell": {"a": 8.143, "b": 8.179, "c": 11.547}, "sites": [["Ta", "2a", 0, 0, 0], ["Ta", "2a", 0, 0, 0.3758], ["Ta", "2b", 0, 0.5, 0.1295], ["Ta", "2b", 0, 0.5, 0.7463], ["Ta", "8e", 0.1881, 0.1883, 0.1904], ["Ta", "8e", 0.1893, 0.3095, 0.9397], ["V", "4c", 0.1581, 0, 0.6108], ["V", "4d", 0, 0.1567, 0.7705], ["V", "4d", 0, 0.3428, 0.3655], ["Fe", "4c", 0.2544, 0, 0.8167], ["Fe", "4c", 0.3375, 0, 0.0235], ["Fe", "4d", 0, 0.252, 0.5649], ["C", "4c", 0.253, 0, 0.3152], ["C", "4d", 0, 0.2494, 0.065]], "relaxed_in": "r²SCAN", "starting_structure": "a calculated one from the Materials Project"}, "ground_state": {"method": "r²SCAN", "program": "dft", "energy_above_hull_meV_per_atom": 62}, "notes_on_the_results": {"notes": ["By their coarse meshes of k-points, the list's energies can be several meV off.", "The magnetic order is undecided, since the lowest states are too close to rank with confidence. One of them has a net moment of 3.8 μB per formula unit, and the values are for another. Spins are opposed in all of the Fe3–V3 pairs at 2.42 Å and in all of the Fe1–V3 pairs at 2.44 Å.", "This is the lowest state found from 69 collinear starts. The list's distances and energies, per magnetic atom, are from rougher runs with fewer k-points, on the structure relaxed from parallel spins. With the two compared states relaxed and with the full k-points, this state lies 2.9 meV per magnetic atom below the state that parallel spins led to. Some spins of a parallel start turned over by themselves, so there is no relaxed parallel state to compare with. The list leaves out further states, from +88 up. The atoms that count as magnetic here are 1/3 of the V and all of the Fe."]}}